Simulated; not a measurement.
{"material": "amorphous SiO₂/largely crystalline HfO₂ with an oxide layer of 50% Al and 50% Ga", "family": "dipole layers between amorphous silica and largely crystalline hafnia", "design": {"dopant": "Ga", "codopant": "Al", "share": 50}, "added_cations_1e14_per_cm2": {"Al": 3.63, "Ga": 3.63}, "method": "Learned potentials made this structure. NEP89 quenched the two films, and PET-MAD relaxed them, and then, with every mass set to 25 u, melted the middle of the stack at 5000 K, held it at 3200 K for 4.5 ps, cooled it to 1400 K in 9 ps and then to 100 K, and relaxed it. r²SCAN at 500 eV (PAW, Γ point, dipole correction) then relaxed it for up to 12 steps, towards 0.12 eV/Å. Atoms tagged 0 stayed where the potentials put them, and those tagged 2 moved as one body. The undoped stacks' and crystalline oxides' values were calculated beforehand in the DFT code, with the same PAW files. A threshold shift is the vacuum step of a blank, which is the same stack with a layer of HfO₂, less this stack's.", "check_against_measurements": "This method missed its check: for six elements, differences between mean shifts were 0.32 V off, where 0.25 was allowed and predicting no change gives 0.44. That supports a large change's direction, and not its size. The other quantities are unchecked. Measured with Al alone, in other stacks: +40 mV for each 10¹⁴/cm² (Suarez-Segovia et al., IEEE Electron Device Letters), and +0.12 V for 0.56 nm of its oxide (Zheng et al., IEEE Transactions on Electron Devices, 2022). No measured shift was compared for Ga.", "limits": "There is no silicon channel, gate metal or fixed charge, and the layer was put at the interface by hand. The potentials have no explicit long-range electrostatics. PET-MAD's energies favour large dipoles more than r²SCAN's do, so it probably exaggerates differences between layers. The slab's free faces can set its gap. The melt's height is fixed by an assumed volume for each oxide, which the added thickness mostly repeats.", "note": "This is one small glass. Its step scatters from glass to glass by 0.6 to 1.2 V, depending on the layer, so only the mean of many is a prediction. A state's shares are as the DFT code divides it among the atoms, and another division would give other shares.", "zero_of_the_shifts": "The blank only adds HfO₂ to HfO₂, which should shift nothing, yet its vacuum step lies 0.26 ± 0.05 V from that of the stack with no layer, for an unknown cause. So the zero of these shifts is unsure by about that much, and those from the blank were mostly more negative than the measured ones.", "threshold_shift_of_all_cells_V": {"mean": 0.173, "standard_error": 0.076, "cells": 128, "mean_from_the_stack_with_no_layer": 0.437}, "r2SCAN": {"vacuum_step_hafnia_less_silica_eV": -1.187, "slab_gap_eV": 3.796, "highest_filled_state_shares": {"O": 0.96, "Si": 0.0, "Hf": 0.04, "Al": 0.0, "Ga": 0.0}, "lowest_empty_state_shares": {"O": 0.54, "Si": 0.08, "Hf": 0.01, "Al": 0.02, "Ga": 0.35}, "threshold_shift_V": -0.372, "largest_force_left_eV_per_angstrom": 0.12, "dopants": {"Al": {"effective_coordination_number": 3.93, "oxygen_bond_angstrom": 1.764, "share_of_its_oxygens_on_Si": 0.56, "share_of_its_oxygens_on_Hf": 0.44}, "Ga": {"effective_coordination_number": 3.82, "oxygen_bond_angstrom": 1.856, "share_of_its_oxygens_on_Si": 0.38, "share_of_its_oxygens_on_Hf": 0.69}}, "Si_O_Si_bridges": 40, "oxygens_on_one_Si": 16, "O_O_bonds": 0}, "structure_from_the_learned_potentials": {"cell_angstrom": [10.5, 10.5, 29.0], "elements": "O O Si O O O O Si Si O O Si O O O Si O O Si Si Si O O Si O O O Si O O Si Si O O O O O Si Si O O O Si Si O O Si O O Si O O O O O O O O O Si O Si Si O O O O Si Si O O Si O Hf O Hf O Hf Hf O O Hf Hf O O O O Hf O O O O O O O Hf O Hf O Hf O Hf O O Hf O O Hf O O O Hf O Hf O O O O O Hf O O O Hf O O O O Hf Hf O Hf Hf Hf O O O Hf O O O O O Hf Al O Al O Ga Ga Ga Al O O O Al O O Ga O O O O O", "tags": "01110100010100111001001000001100110001001010111011101010000110101111011111221112112122221122211211111212211122222222111112111212122112122221122211111111111111111111", "positions_angstrom": [[2.293, 9.936, 7.443], [7.765, 0.505, 10.425], [5.917, 7.435, 12.471], [2.94, 5.172, 11.076], [10.026, 10.475, 7.649], [4.579, 5.722, 16.744], [7.614, 9.796, 6.34], [3.198, 8.731, 6.849], [0.568, 2.601, 8.916], [1.538, 3.266, 12.388], [9.346, 1.275, 5.552], [1.941, 1.728, 12.815], [1.461, 1.271, 8.924], [9.196, 4.045, 5.683], [7.146, 5.184, 10.65], [6.82, 6.581, 9.885], [7.363, 8.372, 12.786], [6.15, 9.936, 8.495], [1.002, 10.329, 8.343], [9.062, 3.178, 13.62], [3.392, 6.002, 7.725], [3.493, 7.612, 8.002], [8.098, 2.32, 14.569], [0.441, 7.893, 6.049], [5.853, 1.203, 6.534], [0.282, 7.858, 7.69], [1.754, 5.787, 7.792], [6.083, 5.442, 6.991], [9.61, 7.459, 12.373], [5.272, 0.555, 10.994], [0.398, 6.431, 8.501], [9.341, 2.633, 6.472], [8.089, 7.635, 9.82], [3.708, 2.741, 10.458], [2.081, 8.043, 5.777], [0.166, 2.857, 7.374], [4.703, 9.292, 6.367], [3.03, 4.044, 9.905], [6.062, 10.117, 6.879], [10.09, 9.16, 5.468], [5.916, 3.28, 12.186], [6.029, 2.026, 8.994], [2.298, 4.703, 12.487], [9.2, 10.286, 6.243], [0.986, 9.39, 9.652], [1.447, 3.798, 9.492], [0.96, 9.802, 11.194], [9.614, 5.577, 7.905], [9.778, 10.137, 11.396], [6.83, 4.595, 12.151], [9.789, 2.144, 9.858], [6.267, 6.156, 8.434], [3.032, 2.885, 16.498], [4.55, 5.86, 6.524], [1.373, 8.431, 11.933], [10.116, 6.56, 5.537], [7.469, 5.895, 6.218], [5.995, 3.833, 6.995], [8.076, 2.392, 7.452], [6.228, 0.581, 9.726], [4.699, 8.025, 13.28], [9.087, 5.544, 6.328], [9.116, 1.243, 11.012], [3.85, 4.76, 8.695], [2.356, 6.604, 18.15], [3.23, 7.873, 15.887], [5.766, 7.417, 10.849], [3.086, 6.517, 16.71], [6.465, 2.39, 7.477], [9.266, 2.066, 12.368], [0.42, 6.608, 10.138], [0.581, 7.007, 11.73], [2.802, 9.63, 19.902], [4.17, 4.167, 15.338], [4.59, 0.424, 21.523], [8.082, 1.686, 23.102], [7.978, 9.754, 17.402], [8.248, 5.734, 19.33], [0.361, 0.197, 15.525], [6.328, 2.837, 23.531], [0.372, 9.521, 17.452], [3.893, 0.905, 16.221], [9.828, 4.272, 22.0], [5.919, 7.892, 15.93], [4.589, 5.674, 21.517], [9.835, 0.396, 23.476], [1.079, 0.43, 21.518], [4.584, 6.934, 23.099], [5.123, 2.305, 15.337], [8.182, 1.958, 19.29], [9.838, 8.087, 23.529], [8.085, 8.402, 21.716], [4.587, 8.401, 21.71], [6.279, 9.858, 19.875], [10.217, 3.912, 14.54], [4.583, 1.686, 23.102], [0.676, 4.191, 17.596], [2.189, 2.895, 18.322], [6.648, 4.467, 19.735], [4.452, 0.28, 19.427], [2.773, 0.922, 18.198], [1.08, 1.687, 23.101], [1.166, 5.879, 12.715], [1.079, 3.154, 21.709], [1.081, 6.937, 23.096], [9.997, 6.971, 18.925], [9.818, 4.451, 19.806], [9.372, 2.93, 17.888], [6.339, 0.396, 23.474], [4.582, 3.148, 21.707], [2.832, 5.644, 23.461], [9.835, 9.524, 22.002], [8.078, 5.68, 21.518], [2.831, 4.267, 21.997], [8.079, 3.153, 21.711], [1.074, 5.677, 21.516], [7.248, 2.5, 17.172], [2.497, 4.229, 19.738], [0.536, 1.884, 18.982], [8.065, 0.009, 19.334], [2.32, 10.492, 15.643], [2.832, 8.084, 23.527], [6.282, 4.496, 15.362], [1.03, 5.681, 19.316], [0.108, 6.665, 16.216], [6.333, 5.644, 23.475], [7.605, 7.148, 18.007], [6.332, 8.086, 23.532], [9.52, 7.966, 17.076], [6.338, 9.52, 22.005], [8.09, 0.429, 21.52], [1.089, 10.434, 19.144], [6.814, 6.147, 16.392], [6.331, 4.271, 22.001], [5.044, 10.307, 17.594], [9.83, 2.838, 23.529], [2.832, 0.395, 23.469], [8.084, 6.934, 23.103], [2.831, 2.836, 23.527], [4.858, 2.189, 19.048], [9.796, 9.723, 19.87], [1.084, 8.404, 21.705], [9.829, 5.646, 23.471], [2.835, 9.52, 22.002], [6.789, 2.804, 15.527], [8.277, 4.381, 12.86], [4.533, 8.493, 14.923], [2.373, 5.334, 15.785], [0.543, 4.974, 15.765], [8.483, 8.651, 11.238], [6.371, 9.569, 16.557], [4.676, 2.063, 11.739], [3.529, 1.699, 13.078], [10.045, 1.67, 16.56], [8.358, 4.755, 17.538], [8.794, 7.918, 13.961], [0.875, 1.252, 13.931], [1.67, 0.65, 11.592], [6.491, 2.912, 18.808], [5.176, 10.139, 15.148], [6.214, 5.912, 12.946], [8.238, 6.92, 15.273], [9.626, 9.121, 14.973], [3.47, 4.608, 13.576]]}, "structure_after_r2SCAN": {"cell_angstrom": [10.5, 10.5, 29.0], "elements": "O O Si O O O O Si Si O O Si O O O Si O O Si Si Si O O Si O O O Si O O Si Si O O O O O Si Si O O O Si Si O O Si O O Si O O O O O O O O O Si O Si Si O O O O Si Si O O Si O Hf O Hf O Hf Hf O O Hf Hf O O O O Hf O O O O O O O Hf O Hf O Hf O Hf O O Hf O O Hf O O O Hf O Hf O O O O O Hf O O O Hf O O O O Hf Hf O Hf Hf Hf O O O Hf O O O O O Hf Al O Al O Ga Ga Ga Al O O O Al O O Ga O O O O O", "tags": "01110100010100111001001000001100110001001010111011101010000110101111011111221112112122221122211211111212211122222222111112111212122112122221122211111111111111111111", "positions_angstrom": [[2.293, 9.936, 7.443], [7.699, 0.468, 10.399], [5.725, 7.327, 12.413], [2.889, 5.124, 11.087], [10.026, 10.475, 7.649], [4.333, 5.347, 16.689], [7.614, 9.796, 6.34], [3.198, 8.731, 6.849], [0.568, 2.601, 8.916], [1.426, 3.198, 12.364], [9.346, 1.275, 5.552], [1.808, 1.654, 12.797], [1.461, 1.271, 8.924], [9.196, 4.045, 5.683], [7.072, 5.119, 10.644], [6.77, 6.532, 9.896], [7.172, 8.252, 12.757], [6.15, 9.936, 8.495], [1.002, 10.329, 8.343], [8.862, 2.993, 13.556], [3.392, 6.002, 7.725], [3.493, 7.612, 8.002], [7.854, 2.075, 14.393], [0.441, 7.893, 6.049], [5.853, 1.203, 6.534], [0.282, 7.858, 7.69], [1.754, 5.787, 7.792], [6.083, 5.442, 6.991], [9.446, 7.326, 12.33], [5.197, 0.514, 10.958], [0.398, 6.431, 8.501], [9.341, 2.633, 6.472], [8.01, 7.603, 9.842], [3.638, 2.697, 10.399], [2.081, 8.043, 5.777], [0.166, 2.857, 7.374], [4.703, 9.292, 6.367], [3.002, 4.034, 9.886], [6.062, 10.117, 6.879], [10.09, 9.16, 5.468], [5.791, 3.203, 12.139], [6.029, 2.026, 8.994], [2.192, 4.634, 12.467], [9.2, 10.286, 6.243], [0.978, 9.364, 9.633], [1.414, 3.817, 9.482], [0.867, 9.733, 11.176], [9.614, 5.577, 7.905], [9.688, 10.063, 11.336], [6.703, 4.515, 12.127], [9.771, 2.094, 9.821], [6.267, 6.156, 8.434], [2.728, 2.466, 16.368], [4.55, 5.86, 6.524], [1.213, 8.37, 11.958], [10.116, 6.56, 5.537], [7.469, 5.895, 6.218], [5.995, 3.833, 6.995], [8.076, 2.392, 7.452], [6.176, 0.574, 9.713], [4.416, 7.836, 13.125], [9.087, 5.544, 6.328], [9.063, 1.177, 10.937], [3.85, 4.76, 8.695], [2.081, 6.188, 18.096], [2.947, 7.468, 15.803], [5.639, 7.315, 10.795], [2.832, 6.132, 16.66], [6.465, 2.39, 7.477], [9.198, 1.977, 12.295], [0.371, 6.577, 10.13], [0.45, 6.936, 11.731], [2.42, 9.136, 19.734], [3.907, 3.8, 15.277], [4.201, -0.107, 21.351], [7.693, 1.155, 22.93], [7.659, 9.324, 17.247], [7.875, 5.282, 19.174], [0.178, -0.103, 15.386], [5.939, 2.306, 23.358], [0.07, 9.183, 17.296], [3.64, 0.522, 16.14], [9.439, 3.74, 21.827], [5.607, 7.5, 15.685], [4.2, 5.142, 21.345], [9.446, -0.136, 23.304], [0.689, -0.102, 21.346], [4.195, 6.402, 22.927], [4.882, 1.947, 15.305], [7.835, 1.459, 19.121], [9.448, 7.555, 23.356], [7.696, 7.871, 21.543], [4.197, 7.869, 21.538], [5.909, 9.338, 19.719], [10.017, 3.641, 14.487], [4.193, 1.155, 22.93], [0.357, 3.833, 17.494], [1.818, 2.45, 18.15], [6.303, 3.966, 19.55], [4.088, -0.252, 19.262], [2.413, 0.481, 18.076], [0.69, 1.155, 22.928], [1.045, 5.796, 12.69], [0.69, 2.622, 21.537], [0.692, 6.406, 22.923], [9.654, 6.507, 18.789], [9.438, 3.97, 19.641], [9.044, 2.53, 17.769], [5.949, -0.136, 23.301], [4.192, 2.616, 21.535], [2.442, 5.113, 23.289], [9.445, 8.992, 21.83], [7.688, 5.148, 21.346], [2.441, 3.736, 21.824], [7.69, 2.621, 21.539], [0.684, 5.146, 21.343], [7.021, 2.107, 16.998], [2.144, 3.732, 19.592], [0.176, 1.465, 18.877], [7.69, -0.476, 19.196], [2.132, 10.068, 15.459], [2.443, 7.553, 23.355], [6.012, 4.158, 15.219], [0.694, 5.227, 19.173], [-0.091, 6.388, 16.121], [5.943, 5.113, 23.303], [7.217, 6.74, 17.924], [5.943, 7.554, 23.36], [9.242, 7.601, 17.008], [5.948, 8.988, 21.832], [7.701, -0.103, 21.348], [0.724, 10.022, 19.03], [6.529, 5.813, 16.243], [5.941, 3.74, 21.829], [4.675, 9.724, 17.449], [9.44, 2.306, 23.356], [2.443, -0.137, 23.297], [7.694, 6.402, 22.931], [2.442, 2.304, 23.355], [4.571, 1.634, 18.794], [9.421, 9.215, 19.685], [0.695, 7.872, 21.533], [9.439, 5.114, 23.299], [2.446, 8.988, 21.83], [6.537, 2.472, 15.373], [8.126, 4.261, 12.859], [4.169, 8.174, 14.793], [2.126, 4.928, 15.765], [0.294, 4.685, 15.708], [8.36, 8.608, 11.266], [6.072, 9.145, 16.38], [4.558, 1.997, 11.696], [3.404, 1.656, 13.038], [9.857, 1.362, 16.431], [8.069, 4.386, 17.363], [8.562, 7.699, 13.902], [0.776, 1.121, 13.911], [1.563, 0.591, 11.561], [6.172, 2.426, 18.608], [4.904, 9.804, 15.014], [6.095, 5.828, 12.926], [8.028, 6.744, 15.265], [9.43, 8.932, 14.775], [3.361, 4.534, 13.556]]}, "run_times": ["melt and quench of 2 cells with the learned potential PET-MAD, 64 runs (164 atoms): 2,013 to 5,082 s each on 4 vCPUs (AMD EPYC, Intel Xeon).", "r²SCAN relaxation, 128 runs (164 atoms): 107 to 628 s each on 16 vCPUs (AMD EPYC, Intel Xeon).", "HSE06 single point, 4 runs (164 atoms): 346 to 918 s each on 16 vCPUs (AMD EPYC, Intel Xeon)."]}